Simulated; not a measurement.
{"material": "amorphous SiO₂/largely crystalline HfO₂ with an oxide layer of 75% Ti and 25% Mo", "family": "dipole layers between amorphous silica and largely crystalline hafnia", "design": {"dopant": "Ti", "codopant": "Mo", "share": 25}, "added_cations_1e14_per_cm2": {"Mo": 1.81, "Ti": 5.44}, "method": "Learned potentials made this structure. NEP89 quenched the two films, and PET-MAD relaxed them, and then, with every mass set to 25 u, melted the middle of the stack at 5000 K, held it at 3200 K for 4.5 ps, cooled it to 1400 K in 9 ps and then to 100 K, and relaxed it. r²SCAN at 500 eV (PAW, Γ point, dipole correction) then relaxed it for up to 12 steps, towards 0.12 eV/Å. Atoms tagged 0 stayed where the potentials put them, and those tagged 2 moved as one body. The undoped stacks' and crystalline oxides' values were calculated beforehand in the DFT code, with the same PAW files. A threshold shift is the vacuum step of a blank, which is the same stack with a layer of HfO₂, less this stack's.", "check_against_measurements": "This method missed its check: for six elements, differences between mean shifts were 0.32 V off, where 0.25 was allowed and predicting no change gives 0.44. That supports a large change's direction, and not its size. The other quantities are unchecked. No measured shift was compared for Mo. Measured with Ti alone, in other stacks: about +0.25 V for 1 nm of its oxide (Maeng et al., Applied Physics Letters 96, 082905, 2010).", "limits": "There is no silicon channel, gate metal or fixed charge, and the layer was put at the interface by hand. The potentials have no explicit long-range electrostatics. PET-MAD's energies favour large dipoles more than r²SCAN's do, so it probably exaggerates differences between layers. The slab's free faces can set its gap. The melt's height is fixed by an assumed volume for each oxide, which the added thickness mostly repeats.", "note": "This is one small glass. Its step scatters from glass to glass by 0.6 to 1.2 V, depending on the layer, so only the mean of many is a prediction. A state's shares are as the DFT code divides it among the atoms, and another division would give other shares.", "zero_of_the_shifts": "The blank only adds HfO₂ to HfO₂, which should shift nothing, yet its vacuum step lies 0.26 ± 0.05 V from that of the stack with no layer, for an unknown cause. So the zero of these shifts is unsure by about that much, and those from the blank were mostly more negative than the measured ones. This layer's mean shift is negative from the blank and positive from the stack with no layer, so the calculation doesn't show which way it moves a threshold.", "threshold_shift_of_all_cells_V": {"mean": -0.128, "standard_error": 0.061, "cells": 125, "mean_from_the_stack_with_no_layer": 0.131}, "r2SCAN": {"vacuum_step_hafnia_less_silica_eV": -0.665, "slab_gap_eV": 2.728, "highest_filled_state_shares": {"Si": 0.0, "O": 0.94, "Hf": 0.06, "Ti": 0.0, "Mo": 0.0}, "lowest_empty_state_shares": {"Si": 0.0, "O": 0.38, "Hf": 0.02, "Ti": 0.09, "Mo": 0.5}, "threshold_shift_V": -0.862, "largest_force_left_eV_per_angstrom": 0.062, "dopants": {"Mo": {"effective_coordination_number": 3.94, "oxygen_bond_angstrom": 1.765, "share_of_its_oxygens_on_Si": 0.0, "share_of_its_oxygens_on_Hf": 0.62}, "Ti": {"effective_coordination_number": 3.53, "oxygen_bond_angstrom": 1.805, "share_of_its_oxygens_on_Si": 0.43, "share_of_its_oxygens_on_Hf": 0.29}}, "Si_O_Si_bridges": 43, "oxygens_on_one_Si": 10, "O_O_bonds": 0}, "structure_from_the_learned_potentials": {"cell_angstrom": [10.5, 10.5, 30.0], "elements": "Si O O O O O O O O O Si O Si O O Si Si Si O O O O Si O O O O O Si O O Si O O O Si Si O O O O O O O O Si O Si O O Si Si Si O Si Si Si Si O O Si O O Si O O O Si O O Si O O O Hf Hf Hf O O Hf Hf O O O O Hf O O O Hf O O Hf O O O Hf O O Hf Hf Hf O Hf O O O O Hf O Hf O O O Hf Hf O O O O Hf O Hf O Hf O O O O Hf O O O O O O O Hf O O O O Hf Hf O O O O O O Ti O Mo O Ti O O O O O Mo Ti O O O Ti Ti O Ti O", "tags": "10111111100010110000100100100100111111000100100010111111100011001100011121121111111122221112121212122121122122222111212221212212122211211121122211111111111111111111111111", "positions_angstrom": [[6.366, 4.425, 11.628], [1.604, 3.578, 8.904], [8.966, 1.704, 9.837], [9.896, 4.057, 10.243], [6.949, 5.872, 12.02], [8.401, 9.776, 10.194], [8.018, 0.39, 12.682], [5.014, 4.766, 10.847], [5.239, 10.242, 11.272], [5.848, 6.997, 9.267], [1.526, 3.075, 7.371], [8.261, 9.441, 5.64], [8.789, 3.007, 10.739], [1.726, 1.472, 7.306], [9.496, 6.276, 12.425], [3.239, 7.101, 13.974], [8.939, 3.014, 6.286], [4.393, 4.19, 7.313], [9.164, 0.213, 7.763], [5.529, 4.785, 6.254], [3.466, 1.339, 10.24], [5.599, 0.946, 6.468], [9.341, 0.075, 6.145], [0.61, 5.399, 16.959], [7.541, 5.536, 7.824], [2.897, 3.779, 6.707], [3.918, 8.509, 13.44], [0.413, 10.182, 5.883], [8.28, 0.438, 9.083], [2.124, 6.871, 12.798], [4.138, 5.215, 8.546], [7.196, 8.347, 6.272], [1.542, 5.281, 10.888], [7.79, 8.291, 12.162], [1.027, 0.214, 10.356], [8.79, 1.614, 13.448], [1.582, 9.283, 9.749], [6.21, 3.516, 12.944], [1.435, 9.415, 8.123], [3.192, 10.084, 6.235], [8.231, 4.339, 5.582], [10.137, 9.46, 12.304], [5.116, 2.912, 8.009], [6.744, 0.899, 8.798], [8.39, 6.797, 10.02], [7.1, 5.345, 6.264], [7.702, 2.66, 7.31], [7.386, 6.855, 8.768], [3.094, 9.303, 10.328], [7.171, 6.848, 5.584], [0.99, 3.906, 10.345], [4.674, 5.986, 9.83], [2.085, 1.228, 11.096], [7.326, 3.655, 10.568], [4.235, 10.4, 10.01], [8.204, 6.81, 11.64], [8.6, 9.638, 11.815], [1.708, 10.411, 6.867], [7.702, 8.119, 7.801], [9.097, 1.572, 5.494], [6.898, 3.612, 14.431], [7.723, 5.049, 14.594], [4.488, 10.1, 8.464], [6.295, 1.896, 7.607], [1.1, 7.865, 10.394], [2.47, 0.51, 12.581], [5.653, 8.899, 6.29], [4.717, 10.113, 6.855], [10.487, 3.394, 6.797], [1.421, 2.667, 11.329], [2.057, 6.76, 11.176], [3.546, 6.856, 10.547], [4.71, 6.024, 24.506], [1.165, 6.025, 20.776], [5.256, 5.842, 18.996], [6.149, 9.528, 22.979], [10.359, 2.515, 19.203], [3.706, 2.458, 20.683], [9.725, 7.047, 15.215], [7.813, 0.649, 20.447], [2.373, 7.978, 20.162], [6.058, 7.769, 19.075], [6.436, 2.588, 20.907], [6.45, 5.913, 20.818], [2.268, 6.026, 24.454], [0.899, 2.527, 22.974], [9.961, 9.526, 24.505], [5.034, 0.777, 22.688], [3.618, 6.228, 20.174], [5.251, 2.54, 19.319], [8.849, 9.484, 20.55], [10.283, 7.777, 22.691], [5.125, 9.568, 18.954], [5.035, 7.776, 22.692], [3.724, 9.624, 20.462], [10.284, 4.277, 22.69], [1.951, 8.493, 16.763], [2.268, 2.527, 24.447], [9.074, 0.809, 18.552], [8.815, 4.275, 24.083], [6.152, 2.526, 22.984], [7.856, 4.313, 20.375], [9.961, 6.026, 24.505], [7.673, 7.9, 20.389], [1.064, 7.538, 18.53], [5.034, 4.275, 22.691], [2.31, 0.774, 22.492], [10.286, 2.696, 16.919], [0.9, 6.027, 22.979], [2.269, 9.53, 24.452], [3.562, 4.274, 24.08], [7.52, 2.529, 24.461], [7.562, 4.272, 22.499], [6.337, 9.573, 20.843], [2.678, 4.303, 20.388], [0.086, 5.838, 19.075], [7.562, 0.782, 22.499], [6.53, 4.165, 18.873], [7.561, 7.776, 22.498], [4.71, 9.526, 24.503], [3.562, 0.775, 24.077], [8.441, 8.425, 18.211], [6.149, 6.025, 22.981], [9.287, 4.214, 18.881], [3.564, 7.775, 24.081], [7.519, 9.53, 24.452], [3.949, 1.05, 18.511], [2.312, 4.278, 22.493], [1.238, 9.577, 20.811], [8.814, 7.776, 24.082], [9.963, 2.525, 24.503], [10.283, 0.776, 22.687], [5.489, 9.565, 16.927], [1.283, 4.103, 18.985], [4.71, 2.524, 24.506], [4.03, 4.125, 18.85], [1.111, 2.423, 20.86], [2.478, 0.75, 20.43], [7.52, 6.027, 24.454], [8.91, 2.42, 20.588], [8.923, 6.28, 20.168], [2.312, 7.776, 22.497], [0.899, 9.526, 22.978], [8.815, 0.776, 24.082], [2.683, 10.39, 16.377], [1.224, 9.194, 14.722], [7.86, 2.312, 14.583], [5.154, 6.125, 17.025], [9.072, 2.739, 12.313], [8.062, 10.089, 15.941], [6.321, 9.365, 15.434], [6.437, 7.63, 15.1], [0.829, 3.863, 16.158], [2.434, 2.989, 16.264], [9.456, 5.784, 14.215], [4.391, 5.975, 14.114], [10.184, 1.094, 14.091], [2.65, 7.202, 15.476], [3.324, 8.52, 18.305], [0.165, 9.593, 17.01], [9.02, 9.86, 17.436], [2.628, 1.341, 17.275], [5.782, 3.918, 15.529], [1.396, 1.137, 18.621], [5.452, 0.027, 14.18], [0.787, 10.238, 13.493], [4.336, 10.128, 12.9], [6.395, 0.792, 18.963], [5.725, 5.863, 15.393], [0.246, 4.26, 14.528]]}, "structure_after_r2SCAN": {"cell_angstrom": [10.5, 10.5, 30.0], "elements": "Si O O O O O O O O O Si O Si O O Si Si Si O O O O Si O O O O O Si O O Si O O O Si Si O O O O O O O O Si O Si O O Si Si Si O Si Si Si Si O O Si O O Si O O O Si O O Si O O O Hf Hf Hf O O Hf Hf O O O O Hf O O O Hf O O Hf O O O Hf O O Hf Hf Hf O Hf O O O O Hf O Hf O O O Hf Hf O O O O Hf O Hf O Hf O O O O Hf O O O O O O O Hf O O O O Hf Hf O O O O O O Ti O Mo O Ti O O O O O Mo Ti O O O Ti Ti O Ti O", "tags": "10111111100010110000100100100100111111000100100010111111100011001100011121121111111122221112121212122121122122222111212221212212122211211121122211111111111111111111111111", "positions_angstrom": [[6.342, 4.458, 11.609], [1.604, 3.578, 8.904], [8.95, 1.719, 9.834], [9.855, 4.084, 10.197], [6.961, 5.892, 11.989], [8.382, 9.784, 10.191], [7.959, 0.444, 12.665], [4.973, 4.816, 10.87], [5.208, 10.328, 11.253], [5.848, 6.997, 9.267], [1.526, 3.075, 7.371], [8.261, 9.441, 5.64], [8.745, 3.038, 10.707], [1.726, 1.472, 7.306], [9.493, 6.388, 12.402], [3.212, 7.18, 13.933], [8.939, 3.014, 6.286], [4.393, 4.19, 7.313], [9.164, 0.213, 7.763], [5.529, 4.785, 6.254], [3.412, 1.38, 10.182], [5.599, 0.946, 6.468], [9.341, 0.075, 6.145], [0.589, 5.639, 16.882], [7.541, 5.536, 7.824], [2.897, 3.779, 6.707], [3.879, 8.59, 13.4], [0.413, 10.182, 5.883], [8.28, 0.438, 9.083], [2.103, 6.916, 12.762], [4.138, 5.215, 8.546], [7.196, 8.347, 6.272], [1.505, 5.309, 10.863], [7.721, 8.333, 12.147], [0.99, 0.245, 10.336], [8.73, 1.674, 13.428], [1.556, 9.311, 9.747], [6.179, 3.569, 12.935], [1.435, 9.415, 8.123], [3.192, 10.084, 6.235], [8.231, 4.339, 5.582], [10.078, 9.511, 12.287], [5.116, 2.912, 8.009], [6.744, 0.899, 8.798], [8.398, 6.831, 10.008], [7.1, 5.345, 6.264], [7.702, 2.66, 7.31], [7.386, 6.855, 8.768], [3.065, 9.353, 10.34], [7.171, 6.848, 5.584], [0.949, 3.935, 10.322], [4.654, 6.009, 9.82], [2.046, 1.274, 11.063], [7.273, 3.672, 10.531], [4.203, 10.445, 9.993], [8.185, 6.866, 11.622], [8.54, 9.68, 11.816], [1.708, 10.411, 6.867], [7.702, 8.119, 7.801], [9.097, 1.572, 5.494], [6.861, 3.691, 14.422], [7.684, 5.125, 14.57], [4.488, 10.1, 8.464], [6.295, 1.896, 7.607], [1.07, 7.897, 10.382], [2.43, 0.584, 12.551], [5.653, 8.899, 6.29], [4.717, 10.113, 6.855], [10.487, 3.394, 6.797], [1.365, 2.702, 11.314], [2.026, 6.786, 11.148], [3.503, 6.89, 10.489], [4.586, 6.237, 24.39], [1.035, 6.218, 20.664], [5.13, 6.06, 18.921], [6.025, 9.74, 22.864], [10.241, 2.719, 19.08], [3.588, 2.656, 20.558], [9.627, 7.17, 15.189], [7.687, 0.864, 20.333], [2.263, 8.187, 20.066], [5.965, 7.973, 18.965], [6.307, 2.803, 20.785], [6.327, 6.122, 20.712], [2.144, 6.239, 24.339], [0.775, 2.739, 22.858], [9.837, 9.739, 24.39], [4.91, 0.99, 22.572], [3.495, 6.441, 20.098], [5.126, 2.753, 19.195], [8.729, 9.71, 20.476], [10.159, 7.989, 22.576], [5.021, 9.765, 18.855], [4.911, 7.988, 22.577], [3.604, 9.833, 20.351], [10.16, 4.49, 22.574], [1.868, 8.621, 16.678], [2.144, 2.739, 24.332], [8.958, 0.99, 18.412], [8.691, 4.487, 23.967], [6.028, 2.739, 22.869], [7.734, 4.525, 20.257], [9.837, 6.238, 24.39], [7.578, 8.114, 20.278], [0.96, 7.748, 18.439], [4.91, 4.488, 22.576], [2.186, 0.986, 22.377], [10.2, 2.944, 16.829], [0.776, 6.24, 22.864], [2.145, 9.742, 24.337], [3.438, 4.486, 23.965], [7.396, 2.742, 24.346], [7.438, 4.484, 22.383], [6.218, 9.783, 20.721], [2.549, 4.503, 20.279], [-0.034, 6.049, 18.968], [7.438, 0.994, 22.383], [6.41, 4.388, 18.762], [7.437, 7.988, 22.382], [4.586, 9.738, 24.388], [3.438, 0.987, 23.962], [8.382, 8.608, 18.139], [6.025, 6.238, 22.866], [9.174, 4.426, 18.772], [3.44, 7.987, 23.966], [7.395, 9.742, 24.337], [3.831, 1.23, 18.395], [2.188, 4.49, 22.378], [1.12, 9.786, 20.695], [8.69, 7.988, 23.966], [9.839, 2.737, 24.387], [10.159, 0.988, 22.572], [5.429, 9.716, 16.83], [1.168, 4.299, 18.869], [4.586, 2.736, 24.391], [3.908, 4.351, 18.761], [0.988, 2.631, 20.742], [2.354, 0.953, 20.319], [7.396, 6.24, 24.339], [8.786, 2.625, 20.455], [8.801, 6.48, 20.072], [2.188, 7.988, 22.382], [0.775, 9.739, 22.862], [8.691, 0.988, 23.967], [2.595, 10.526, 16.267], [1.15, 9.241, 14.651], [7.818, 2.385, 14.572], [5.054, 6.285, 16.933], [9.012, 2.797, 12.288], [7.999, 10.21, 15.802], [6.272, 9.466, 15.355], [6.415, 7.725, 15.037], [0.807, 4.082, 16.117], [2.383, 3.155, 16.19], [9.407, 5.892, 14.188], [4.38, 6.07, 14.045], [10.135, 1.164, 14.057], [2.613, 7.304, 15.426], [3.243, 8.688, 18.208], [0.09, 9.768, 16.91], [8.939, 10.031, 17.32], [2.515, 1.489, 17.163], [5.741, 4.011, 15.514], [1.276, 1.328, 18.511], [5.408, 0.155, 14.117], [0.735, 10.315, 13.441], [4.286, 10.214, 12.869], [6.271, 1.003, 18.846], [5.691, 5.97, 15.346], [0.252, 4.453, 14.473]]}, "run_times": ["melt and quench of 2 cells with the learned potential PET-MAD, 64 runs (170 atoms): 2,052 to 5,872 s each on 4 vCPUs (AMD EPYC, Intel Xeon).", "r²SCAN relaxation, 127 runs (170 atoms): 117 to 719 s each on 16 vCPUs (AMD EPYC, Intel Xeon).", "HSE06 single point, 4 runs (170 atoms): 478 to 1,026 s each on 16 vCPUs (AMD EPYC, Intel Xeon)."]}